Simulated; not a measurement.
{"formula": "La5AsTe4", "space_group": "I4/mmm", "property": "phonon-limited electrical resistivity", "method": {"name": "Harmonic phonons and their coupling to the electrons by linear response in PBEsol, with spin–orbit coupling, and then the Boltzmann equation, whose result our own script scales to the converged plasma energy", "program": "dft", "known_error": "In our tests on 16 heavy metals it gave 0.6 to 1.3 times the measured resistivities, and typically 0.85 times."}, "notes": ["The mesh of phonons stands for a supercell 13 Å wide. The electrons' smearing of 0.4 eV, with which the phonons were calculated, can hide a weak charge-density wave. For the sums over the Fermi surface, the phonons and their coupling were interpolated onto a much denser mesh.", "The resistivity that is given without an axis is the inverse of the conductivity's mean over directions, the mean free path is a mean too, and the plasma energy a root mean square.", "In our tests on 19 superconductors, which were without spin–orbit coupling, λ in PBEsol missed the value inferred from experiment by a factor of 1.4 on average.", "It's in PBEsol since we don't run r²SCAN's linear response with spin–orbit coupling."], "caution": "Some of these results are doubtful; see the notes after them.", "structure": {"cell": {"a": 4.52, "c": 32.171}, "sites": [["La", "2a", 0, 0, 0], ["La", "4e", 0, 0, 0.2034], ["La", "4e", 0, 0, 0.4073], ["As", "2b", 0, 0, 0.5], ["Te", "4e", 0, 0, 0.101], ["Te", "4e", 0, 0, 0.3042]], "relaxed_in": "r²SCAN+rVV10", "starting_structure": "a calculated one from the Alexandria database"}, "values": {"resistivity_300K_microohm_cm": 26, "resistivity_by_axis_300K_microohm_cm": {"a": 24, "c": 34}, "resistivity_rise_300K_percent_per_K": 0.35, "resistivity_77K_microohm_cm": 5.3, "resistivity_of_8nm_wire_along_best_of_three_axes_300K_microohm_cm": 41, "current_weighted_mean_free_path_300K_nm": 7.1, "drude_lifetime_300K_fs": 11, "electronic_thermal_conductivity_by_wiedemann_franz_300K_W_per_m_K": 28, "plasma_energy_eV": 4.1, "plasma_energy_by_axis_eV": {"a": 4.3, "c": 3.5}, "root_mean_square_fermi_speed_1e6_m_per_s": 0.59, "states_of_both_spins_at_fermi_level_per_eV_per_atom": 0.59, "electron_phonon_coupling_lambda": 0.32, "transport_electron_phonon_coupling": 0.37, "phonon_energy_below_which_half_of_the_transport_coupling_lies_meV": 11, "phonon_energy_below_which_half_of_the_resistivity_at_77K_lies_meV": 10}, "ground_state": {"method": "r²SCAN+rVV10", "program": "dft", "energy_above_hull_meV_per_atom": 22, "magnetic_order": "none"}, "notes_on_the_results": {"notes": ["The values aren't for the structure given, but for the one to which it relaxes again in PBEsol without dispersion forces or spin–orbit coupling, where its volume is 3.3% smaller.", "In μΩ cm, the resistivity is 1207 times the transport coupling, λ_tr, over the square of the plasma energy in eV, times 0.98 for how fully 300 K excites the phonons, and times 0.99 for the rest: the current favours the states that scatter least, and the bands change within kT of the Fermi level. The rise with temperature and the value at 77 K are by Ziman's formula, which at 77 K lay 10 to 80% above the full Boltzmann equation in our tests.", "The wire is a square one along a, the best of three directions at right angles, whose walls scatter every electron diffusely. Wires in other directions may differ: in our two tests on cubic metals, they gave up to 7% more in NiAl, and about twice as much in ReO₃.", "The mean free path isn't scaled to the converged plasma energy, and its convergence with the mesh for the Fermi surface wasn't checked. With an eighth of the points on the mesh for the Fermi surface, the resistivity comes out 3% lower, and changes by up to 3% along single directions, and the wire's differs by 1%. The full mesh's density of states is within 3% of the converged one. The phonons' own mesh wasn't refined. The phonons were calculated directly at none of the wavevectors that would double the primitive cell, so an instability there could be missed."]}, "run_times": {"this_property": ["PBEsol single point, 2 runs (10 atoms): 5 s (25 k-points) and 44 s (288 k-points) on 4 vCPUs (Intel Xeon).", "PBEsol relaxation (10 atoms, 128 k-points, 5 steps): 23 s on 4 vCPUs (Intel Xeon).", "PBEsol relaxation (10 atoms, 288 k-points, 4 steps): 19 s on 16 vCPUs (Intel Xeon).", "PBEsol+SOC DFPT electron–phonon coupling with its ground state, Boltzmann resistivity and Eliashberg equations (10 atoms, 72 k-points, 9-point q-mesh, 1,944-point fine k- and q-mesh): 92 min on 60 vCPUs (Intel Xeon).", "Together these used 92 vCPU-hours."]}}